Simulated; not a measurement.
{"formula": "TaC", "space_group": "Fm-3m", "property": "relaxed structure and ground state", "method": {"name": "r²SCAN0", "program": "dft", "in_general": "The crystal is relaxed with density functional theory in a plane-wave PAW code, using r²SCAN0, a hybrid of r²SCAN with a quarter of exact exchange, with spin. DFT starts from a learned potential's guess (PET-MAD or PET-OMat) where that lies near the starting structure, and from the starting structure too where the guess goes far. A few collinear magnetic orders are tried wherever a moment survives, and the relaxation keeps the starting symmetry unless such an order lowers it. All this is at 0 K, for perfectly ordered crystals, without zero-point energy, spin–orbit coupling, a Hubbard U or long-range dispersion forces. Here r²SCAN relaxes each crystal first and searches its magnetic orders. r²SCAN0 then relaxes it again on a coarser k-mesh, and its energy is corrected to the usual mesh by the change that r²SCAN shows between the two. In HSE06, where we tested it, that leaves an error of about 2 meV per atom in an insulator, and up to 20 in a metal. Where both functionals give a crystal no moments and a gap of over 0.15 eV, and r²SCAN shows that the coarser mesh displaces its structure, that is corrected in the same way."}, "notes": ["r²SCAN0 began from r²SCAN's result, and ran on a coarser k-mesh. Its energy is corrected to the usual mesh by the change that r²SCAN shows between the two, which in a metal leaves it uncertain by 5 to 20 meV per atom."], "values": {"volume_Å3_per_atom": 10.96, "density_g_per_cm3": 14.62, "formation_energy_eV_per_atom": -0.752, "band_gap_eV": 0.0, "magnetic_order": "none"}, "structure": {"cell": {"a": 4.443}, "sites": [["Ta", "4a", 0, 0, 0], ["C", "4b", 0.5, 0.5, 0.5]], "relaxed_in": "r²SCAN0", "starting_structure": "a measured one from the Crystallography Open Database", "before_relaxation": {"space_group": "Fm-3m", "cell": {"a": 4.454}, "sites": [["Ta", "4a", 0, 0, 0], ["C", "4b", 0.5, 0.5, 0.5]]}}, "measured": ["Measured at an unlisted temperature: a = 4.454 Å (Wyckoff, Crystal Structures, volume 1, 1963; COD 9008731). The relaxed volume is 0.7% smaller."], "notes_on_the_results": {"notes": ["Relaxed TaC: space group Fm-3m, 2 atoms in the primitive cell, 10.96 Å³ per atom, 14.62 g/cm³", "Neighbours: Ta has 6 C at 2.22 Å and 12 Ta at 3.14 Å [TaC₆ octahedron]. C has 6 Ta at 2.22 Å.", "Formation energy: −0.752 eV per atom, from bcc Ta (space group Im-3m) and graphite (space group P6_3/mmc).", "Magnetism: no moments. No lower state with moments came from a search in r²SCAN, or from a start with high spins in r²SCAN0.", "r²SCAN had relaxed the crystal to 11.11 Å³ per atom.", "Band gap (r²SCAN0): none, so it is a metal."]}, "run_times": {"this_calculation": ["r²SCAN single point, 6 runs (2 atoms): from 1 s (2,000 k-points) to 6 s (13×13×13 k-mesh, spin-polarised, light settings) on 4 vCPUs, summing to 17 s.", "r²SCAN relaxation, 2 runs (2 atoms, 4 steps): 5 s (16×16×16 k-mesh) and 7 s (21×21×21 k-mesh) on 4 vCPUs (AMD EPYC).", "r²SCAN0 single point, 3 runs (2 atoms, 2,000 k-points): from 16 s to 49 s (spin-polarised) on 16 vCPUs, summing to 99 s.", "r²SCAN0 relaxation (2 atoms, 2,000 k-points, 4 steps): 82 s on 16 vCPUs (Intel Xeon).", "Together these used 50 vCPU-minutes."]}}